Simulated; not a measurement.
{"formula": "CaSiN2", "space_group": "Pbca", "property": "point defect", "of": {"defect": "O on N's site", "site": ["N", "8c", 0.1953, 0.5732, 0.4091]}, "method": {"name": "r²SCAN supercell at one k-point, searched from several starting structures in PBEsol, relaxed in VASP, given its energies by single points in our DFT code, corrected for its size, and set against HSE06's band edges", "program": "VASP 6.6.1 for the supercells' structures, with our DFT code for their energies, our DFT code for the band edges and the permittivity, and pydefect 0.10.1 for the correction", "known_error": "Twenty donors' levels were 0.15 eV from measured ones on average, but the seven deeper than 0.1 eV were 0.4 off and the worst 1.4; formation energies were 0.5 eV off for Schottky and Frenkel pairs, nearly all in halides, and a like calculation of neutral oxygen vacancies was 0.8 eV off. All those tests but the oxygen vacancies' had VASP's energies for the supercells, and not our DFT code's. The cells weren't relaxed again in our DFT code, which would usually change the energies only slightly."}, "notes": ["The remaining notes are on the crystal's structure and ground state.", "A real form can lie above another if it is made at high pressure or temperature. DFT can also misrank two forms, as r²SCAN puts rutile above anatase, and hcp Co above bcc.", "The gap in r²SCAN is typically 20 to 30% too narrow, by our tests."], "caution": "Some of these results are doubtful; see the notes after them.", "values": {"host_band_gap_eV": 4.75, "stable_charges": [1, -1], "further_charges_may_be_stable": true, "transition_levels": [{"charges": "+1/-1", "above_valence_band_eV": 3.87, "below_conduction_band_eV": 0.87}], "formation_energy_with_fermi_level_at_valence_band_top_eV": {"+1": -1.73, "-1": 6.02}, "formation_energy_with_fermi_level_in_mid_gap_eV": 0.64, "growth_for_these_energies": {"favours_the_defect": "most", "chemical_potentials_from_elements_at_0_K_eV": {"O": -5.43, "N": -2.26}, "in_equilibrium_with": ["solid Ca₂Si₅N₈ from the Materials Project", "solid CaO from the Materials Project", "solid CaSi from the Materials Project"]}}, "structure": {"cell": {"a": 5.121, "b": 10.196, "c": 14.788}, "sites": [["Ca", "8c", 0.1521, 0.2257, 0.1875], ["Ca", "8c", 0.241, 0.509, 0.5651], ["Si", "8c", 0.1837, 0.23, 0.4373], ["Si", "8c", 0.2272, 0.5163, 0.812], ["N", "8c", 0.0949, 0.5232, 0.2156], ["N", "8c", 0.1486, 0.7231, 0.0354], ["N", "8c", 0.1953, 0.5732, 0.4091], ["N", "8c", 0.2234, 0.1799, 0.8382]], "relaxed_in": "r²SCAN", "starting_structure": "a measured one from the Crystallography Open Database"}, "ground_state": {"method": "r²SCAN", "program": "our DFT code", "energy_above_hull_meV_per_atom": 14, "magnetic_order": "none"}, "notes_on_the_results": {"notes": ["Charges from +1 to −1 were calculated, in a supercell of 128 atoms whose images lie 10.2 Å apart. There, at one mean-value k-point, away from Γ, VASP relaxed 13 defect structures with PBEsol, and then, with r²SCAN, the best at each charge that the defect held. A relaxation stops, often at its first step in the second functional, once it is predicted to gain under 4 meV more in the first or 8 meV in the second, and that gain is counted. One that runs out of steps may have up to 50 meV left. The size correction (after Kumagai and Oba) uses a static permittivity of 10.9 to 17.4 by axis. Of three sites it is on the one that is lowest at a charge of +1, by 0.02 and 0.03 eV in PBEsol. Its other charges were started only there, and on another site its levels may differ. Of the four sites that N has, only three were calculated.", "Aligned by the mean electrostatic potential, HSE06's valence-band top lies 0.59 eV below r²SCAN's, and its conduction-band bottom 0.15 eV above r²SCAN's, whose gap is 4.01 eV with the supercell's settings. Unless it is said below, a deep level stays put while those edges move, so its depth changes by that edge's shift.", "The formation energies and levels are from single points in our DFT code with r²SCAN, at the same k-point, on the structures that VASP relaxed: the perfect cell's and the defect's at charges of +1, 0 and −1. The elements' energies are our DFT code's too, as the chemical potentials are. The structures, the spins, the orbitals that decide which states count and the trapped electron's binding are VASP's. So are r²SCAN's own gap and band edges above.", "The level (+1/−1) is where those two charges cross, but the charge 0 may be stable between them, since the search for a trapped electron found only one that has at most a quarter of its orbital on any one atom, and whose depth this method can't give. Such a carrier can still be a small polaron that one atom shares with its neighbours. By r²SCAN or r²SCAN+rVV10, with the self-interaction taken out, most that we examined had over two thirds of their orbital on seven atoms. The charge of −1 may not be stable at all, since the state at a charge of 0 may lie lower.", "At a charge of +1, it has 2 Si at 1.77 to 1.80 Å and 2 Ca at 2.49 Å, where N had 2 Si at 1.76 Å and 2 Ca at 2.41 Å. At a charge of −1, it has 2 Si at 1.67 to 2.47 Å and 3 Ca at 2.14 to 2.52 Å, where N had 2 Si at 1.76 Å and 2 Ca at 2.41 Å, and lies 0.7 Å off the site, and one N atom has moved 0.8 Å away from the defect's site.", "These further numbers aren't settled. A state at a charge of 0 isn't counted, since a carrier might trap itself more deeply. If it is counted, then by r²SCAN's own states, at +1, 0 and −1, the metastable (+1/0) lies 0.36 eV below the conduction-band bottom. At a charge of 0 the search for a trapped electron found one that is bound by 0.66 eV, but only 23% of it lies on its leading atom. The distortion that traps the electron costs 2.19 eV, so that its light would peak at 1.90 eV.", "N₂ and O₂ are taken as no richer than at 1000 K and 1 bar, and all else is at 0 K. With the Fermi level less than 1.73 eV above the valence-band top its energy is below zero, so it would form until it had pushed the Fermi level back.", "Only the nearest neighbours are listed, so longer bonds may be left out. HSE06 often makes so wide a gap too narrow, by a few tenths of an eV or, in the widest, by over 2 eV, so levels may lie further from one edge or both than is given, and one just inside the true gap may be missed. The edges' error also passes into the formation energies of charged states, and of those with a shallow or localised carrier.", "The remaining notes are on the crystal's structure and ground state.", "The crystal lies 14 meV per atom above another structure of this formula, one from our own calculations in space group P2_12_12_1."]}, "run_times": {"this_property": ["Our DFT code, r²SCAN single point (64 atoms, 16 k-points): 15 s on 16 vCPUs (AMD EPYC).", "Our DFT code, r²SCAN single point, 4 runs (128 atoms, 1 k-point): from 42 s (charged cell) to 1.9 min (spin-polarised) on 4 vCPUs (Intel Xeon), summing to 4.5 min.", "Our DFT code, HSE06 single point with band energies (64 atoms, 8 k-points, bands at 1 k-point): 3.4 min on 32 vCPUs (AMD EPYC).", "Our DFT code, r²SCAN single point with band energies (64 atoms, 30 k-points, bands at 4 k-points): 25 s on 16 vCPUs (AMD EPYC).", "Our DFT code, r²SCAN DFPT Γ-point phonons, permittivity and Born charges with their ground state (64 atoms, 16 k-points, further k-points of its own for the field's response): 5.7 min on 16 vCPUs (AMD EPYC).", "pydefect, finite-size charge corrections, 18 runs: 2 to 8 s each on 4 vCPUs (AMD EPYC), summing to 62 s.", "Its runs, timed or not, include those on the perfect crystal, and any on an element, but not those behind its hull of competing phases."]}}